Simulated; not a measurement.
{"formula": "Ba2Pd4AgIn3", "space_group": "P-4m2", "property": "electric field gradients and quadrupole couplings", "method": {"name": "r²SCAN", "program": "dft", "known_error": "In our tests on 74 crystals, 83 quadrupole couplings of various elements lay typically 10% from the measured ones, and within 25% four times in five, though small ones can be far off."}, "notes": ["Spin–orbit coupling is left out, which can move the gradients at and beside In. In our tests it moved some heavy elements' by next to nothing, and Bi's in Bi₂Se₃ by over half."], "caution": "Some of these results are doubtful; see the notes after them.", "structure": {"cell": {"a": 4.771, "c": 10.694}, "sites": [["Ba", "2g", 0, 0.5, 0.2469], ["Pd", "1a", 0, 0, 0], ["Pd", "1b", 0.5, 0.5, 0], ["Pd", "2g", 0, 0.5, 0.6308], ["Ag", "1c", 0.5, 0.5, 0.5], ["In", "1d", 0, 0, 0.5], ["In", "2g", 0, 0.5, 0.8834]], "relaxed_in": "r²SCAN", "starting_structure": "a calculated one from the Alexandria database"}, "values": {"sites": null}, "ground_state": {"method": "r²SCAN", "program": "dft", "energy_above_hull_meV_per_atom": 49, "magnetic_order": "none"}, "notes_on_the_results": {"notes": ["The gradients are for atoms at rest. Vzz is the tensor's principal value of largest size, in 10²¹ V/m², and η its asymmetry. C_Q is the size of eQVzz/h, for ¹¹⁵In, which has spin 9/2 and Q = +772 mb (Stone, IAEA, INDC(NDS)-0833, 2021). A site's number counts its element's sites in the structure's order. None is given as a value, since a gradient at In didn't settle.", "The gradient at In1 didn't settle, since its Vzz of about +0.39 changes by 0.19 on a coarser mesh of k-points.", "At In2, Vzz = −4.96 along c (towards a neighbouring Pd) and η = 0.25, so ¹¹⁵In has C_Q = 92.5 MHz and its highest NQR line at 15.3 MHz.", "By Löwdin's projections, In2's p orbital along the axis of Vzz holds 0.74 electrons, and the two across it 0.65 each on average. These counts move charge from anions to cations, so they compare only between sites with like neighbours, and to about 0.03 electron. In our tests an imbalance of under 0.2 electron followed the gradient poorly.", "Vzz at other sites: Ba +1.57, Pd1 +6.85, Pd2 +8.18, Pd3 −3.63 (with η = 0.99, so of unsure sign), Ag +4.43.", "At another element's site that isn't called unsure, a coarser mesh of k-points may change the gradient by up to a quarter, or by 0.04 × 10²¹ V/m² where it is small."]}, "run_times": {"this_property": ["r²SCAN single point with electric field gradients, 2 runs (10 atoms): 22 s (768 k-points) and 30 s (1,620 k-points) on 16 vCPUs (AMD EPYC).", "r²SCAN single point (10 atoms, 384 k-points): 53 s on 4 vCPUs (AMD EPYC).", "Together these used 17 vCPU-minutes."]}}